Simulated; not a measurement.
{"formula": "Ba2YInS5", "space_group": "Cmc2_1", "property": "refractive index and optical absorption", "method": {"name": "r²SCAN+rVV10 by independent particles, moved to HSE06's gap, without excitons, local fields, phonons or spin–orbit coupling", "program": "dft", "known_error": "In our tests on 54 crystals with direct gaps over 1.2 eV, it missed the refractive index measured below the gap by 3% on average, while Abbe numbers were about a quarter too high, and absorption near the edge was often only half the measured."}, "notes": ["The onsets share the error of HSE06's gap. In our tests on 150 semiconductors to which it gave 1 to 4 eV, HSE06 missed the measured gap by 0.3 eV on average, and was up to about 1 eV too narrow in ionic ones.", "The remaining notes are on the crystal's structure and ground state.", "The gap in r²SCAN+rVV10 is typically 20 to 30% too narrow, by our tests."], "structure": {"cell": {"a": 4.12, "b": 17.97, "c": 12.887}, "sites": [["Ba", "4a", 0, 0.115, 0], ["Ba", "4a", 0, 0.1343, 0.3705], ["Y", "4a", 0, 0.2121, 0.6645], ["In", "4a", 0, 0.4518, 0.2411], ["S", "4a", 0, 0.0508, 0.6323], ["S", "4a", 0, 0.2893, 0.0269], ["S", "4a", 0, 0.3154, 0.3087], ["S", "4a", 0, 0.3581, 0.6821], ["S", "4a", 0, 0.4944, 0.9116]], "relaxed_in": "r²SCAN+rVV10", "starting_structure": "a calculated one from the Alexandria database"}, "values": {"refractive_index_at_long_wavelengths": 2.31, "electronic_permittivity": 5.34, "refractive_index_at_589_nm": 2.43, "refractive_index_at_589_nm_by_polarisation": {"along a": 2.45, "along b": 2.41, "along c": 2.44}, "birefringence_at_long_wavelengths": 0.038, "birefringence_at_589_nm": 0.048, "abbe_number": null, "onset_of_direct_absorption_at_1_per_μm_eV": 2.83, "onset_above_band_gap_eV": 0.12, "onset_of_direct_absorption_at_10_per_μm_eV": 3.91, "direct_absorption_at_589_nm_per_μm": 0, "efficiency_of_an_ideal_solar_cell_0.5_μm_thick_by_direct_absorption_percent": 6.6}, "ground_state": {"method": "r²SCAN+rVV10", "program": "dft", "energy_above_hull_meV_per_atom": 5, "magnetic_order": "none"}, "notes_on_the_results": {"notes": ["Every transition is moved up by 0.58 eV, which makes the least direct gap 2.71 eV, as in HSE06. That is also its band gap.", "The transition across r²SCAN+rVV10's least direct gap, at Γ, is allowed: its Kane energy 2|p|²/m is 1.15 eV, as a mean over polarisations (0.00 along a, 3.5 along b and 0.00 along c). Another strong transition lies only 0.10 eV higher, and isn't counted.", "Some polarisation reaches 1 per μm at 2.75 eV, and at 2.88 eV all of them do, a spread of 0.13 eV. By axis, it is first reached at 2.86 eV along a, 2.75 eV along b and 2.88 eV along c.", "Up to 10 eV, the mean ε₂, smoothed, has a peak of 8.3 at 7.1 eV.", "The mean index rises by 0.1105 from 656 to 486 nm, for an Abbe number of 13.0, which doesn't count, since the crystal absorbs at or near those wavelengths.", "Sunlight (AM1.5G) offers 3.9 mA/cm² above the band gap of 2.71 eV, of which a film 500 nm thick on a mirror, with no reflection at its front, absorbs 3.0. With only the radiative loss of a perfect absorber with that gap, a film's efficiency would be 6.6%."]}, "run_times": {"this_property": ["HSE06 single point with band energies (18 atoms, 20 k-points, bands at 3 k-points): 46 s on 16 vCPUs (AMD EPYC).", "r²SCAN+rVV10 single point with independent-particle optics, 2 runs (18 atoms, 40 k-points): 79 s (1 k-point for the optics, 63 empty bands) and 17 min (116 empty bands) on 4 vCPUs (AMD EPYC).", "Together these used 85 vCPU-minutes."]}}